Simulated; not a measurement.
{"formula": "Nb2Te3O11", "space_group": "P2_12_12", "property": "surface energy and band edges", "of": {"face": "(0 1 1)", "termination": "O (out of TeO2), with O at 0.65 Å, O at 0.76 Å, Te at 1.30 Å, O at 1.48 Å, TeO (out of TeO2) at 1.62 Å and O at 1.99 Å beneath it as cut"}, "method": {"name": "r²SCAN on a slab, with HSE06 for the band edges that are marked so", "program": "dft", "known_error": "In our tests on ten faces, ionisation energies were on average 0.4 eV off in HSE06 and 0.8 in r²SCAN, and up to 1.1 and 1.7 too low (MgO), and seven faces' affinities 0.3 and 0.4 eV off on average, and up to 0.9 and 1.2; the surface energy is untested."}, "notes": ["The band edges are the crystal's own, and leave out the face's states in the gap.", "The cut isn't flat, but goes round some atoms.", "The cut breaks 4.7 Nb–O (2.09 to 2.24 Å) bonds per nm², for the two new faces together.", "The slab is bare and stoichiometric. A learned potential (PET-OMat) chose its cut and starting positions, from which r²SCAN relaxed it, with its middle held. A reconstruction may have been missed.", "The values leave out spin–orbit coupling.", "The remaining notes are on the crystal's structure and ground state.", "In a wide-gap oxide of Ti, V, Nb, Ta, Mo or W, the gap in r²SCAN is typically 0 to 15% below the measured edge of absorption, by our tests."], "caution": "Some of these results are doubtful; see the notes after them.", "values": {"surface_energy_J_per_m2": 0.59, "ionisation_energy_eV": 7.38, "electron_affinity_eV": 4.35, "ionisation_energy_hse06_eV": 7.95, "electron_affinity_hse06_eV": 4.08, "gap_at_face_eV": 2.68, "empty_surface_states_below_conduction_bottom_eV": 0.35, "tensile_surface_stress_averaged_over_directions_N_per_m": 0.7, "outer_atoms_move_out_from_slab_middle_A": {"O": 0.74}}, "structure": {"cell": {"a": 7.8, "b": 15.764, "c": 4.028}, "sites": [["Nb", "4c", 0.1284, 0.3983, 0.2523], ["Te", "2a", 0, 0, 0.1372], ["Te", "4c", 0.1902, 0.2032, 0.8587], ["O", "2b", 0, 0.5, 0.1959], ["O", "4c", 0.0819, 0.6722, 0.2114], ["O", "4c", 0.1366, 0.1148, 0.1597], ["O", "4c", 0.1461, 0.9563, 0.8063], ["O", "4c", 0.1485, 0.3933, 0.697], ["O", "4c", 0.2486, 0.782, 0.8123]], "relaxed_in": "r²SCAN", "starting_structure": "a measured one from the Crystallography Open Database", "slab": {"atoms": 160, "thickness_A": 19.5, "surface_cell": {"a": 7.8, "b": 16.27, "gamma": 90.0}}}, "ground_state": {"method": "r²SCAN", "program": "dft", "energy_above_hull_meV_per_atom": 0, "magnetic_order": "none"}, "notes_on_the_results": {"notes": ["Another cut of this face, which the learned potential puts about as low or lower, wasn't calculated to the end or failed a check."]}, "run_times": {"this_property": ["The learned potential PET-OMat, first guess at the structure, which DFT may not use (32 atoms): 14 s on 4 vCPUs (Intel Xeon).", "The learned potential PET-OMat, screening and relaxations of candidate slabs, 3 runs (at most 128 atoms): from 4.2 min (1 face) to 27 min (13 faces) on 16 vCPUs (AMD EPYC), summing to 39 min.", "r²SCAN relaxation in a fixed cell, 7 runs (cell with vacuum): from 24 s (32 atoms, 12 k-points, 9 steps) to 2.5 min (160 atoms, 3 k-points, 10 steps) on 16 vCPUs (AMD EPYC), summing to 10 min.", "r²SCAN single point, 8 runs (cell with vacuum): from 13 s (32 atoms, 15 k-points) to 2.1 min (160 atoms, 6 k-points) on 16 vCPUs (AMD EPYC), summing to 7.7 min.", "r²SCAN single point, 4 runs (32 atoms): from 28 s (6 k-points, cell with vacuum) to 38 s (42 k-points) on 4 vCPUs (AMD EPYC), summing to 2.3 min.", "r²SCAN single point with band energies, 3 runs (cell with vacuum): from 72 s (64 atoms, 15 k-points, bands at 26 k-points) to 5.6 min (160 atoms, 6 k-points, bands at 14 k-points) on 16 vCPUs (AMD EPYC), summing to 12 min.", "r²SCAN single point with band energies, 2 runs (32 atoms, bands at 1 k-point): 21 s (18 k-points) and 28 s (20 k-points) on 4 vCPUs (AMD EPYC).", "HSE06 single point with band energies (32 atoms, 18 k-points, bands at 2 k-points): 65 s on 16 vCPUs (Intel Xeon).", "HSE06 single point, 2 runs (cell with vacuum): 44 s (32 atoms, 6 k-points) and 2.1 min (96 atoms, 2 k-points) on 16 vCPUs (AMD EPYC).", "Together these used 19 vCPU-hours.", "These runs were for 4 cuts of its faces together."]}}